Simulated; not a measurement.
{"material": "amorphous SiO₂/largely crystalline HfO₂ with an oxide layer of 75% Lu and 25% Sc", "family": "dipole layers between amorphous silica and largely crystalline hafnia", "design": {"dopant": "Sc", "codopant": "Lu", "share": 75}, "added_cations_1e14_per_cm2": {"Lu": 5.44, "Sc": 1.81}, "method": "Learned potentials made this structure. NEP89 quenched the two films, and PET-MAD relaxed them, and then, with every mass set to 25 u, melted the middle of the stack at 5000 K, held it at 3200 K for 4.5 ps, cooled it to 1400 K in 9 ps and then to 100 K, and relaxed it. r²SCAN at 500 eV (PAW, Γ point, dipole correction) then relaxed it for up to 12 steps, towards 0.12 eV/Å. Atoms tagged 0 stayed where the potentials put them, and those tagged 2 moved as one body. The undoped stacks' and crystalline oxides' values were calculated beforehand in the DFT code, with the same PAW files. A threshold shift is the vacuum step of a blank, which is the same stack with a layer of HfO₂, less this stack's.", "check_against_measurements": "This method missed its check: for six elements, differences between mean shifts were 0.32 V off, where 0.25 was allowed and predicting no change gives 0.44. That supports a large change's direction, and not its size. The other quantities are unchecked. No measured shift was compared for Lu. Measured with Sc alone, in other stacks: −0.05 V for a whole film of its oxide, with fixed charge taken out (Adachi et al., ECS Transactions 11(4), 157, 2007).", "limits": "There is no silicon channel, gate metal or fixed charge, and the layer was put at the interface by hand. The potentials have no explicit long-range electrostatics. PET-MAD's energies favour large dipoles more than r²SCAN's do, so it probably exaggerates differences between layers. The slab's free faces can set its gap. The melt's height is fixed by an assumed volume for each oxide, which the added thickness mostly repeats.", "note": "This is one small glass. Its step scatters from glass to glass by 0.6 to 1.2 V, depending on the layer, so only the mean of many is a prediction. A state's shares are as the DFT code divides it among the atoms, and another division would give other shares.", "zero_of_the_shifts": "The blank only adds HfO₂ to HfO₂, which should shift nothing, yet its vacuum step lies 0.26 ± 0.05 V from that of the stack with no layer, for an unknown cause. So the zero of these shifts is unsure by about that much, and those from the blank were mostly more negative than the measured ones. This layer's mean shift is negative from the blank and positive from the stack with no layer, so the calculation doesn't show which way it moves a threshold.", "threshold_shift_of_all_cells_V": {"mean": -0.256, "standard_error": 0.078, "cells": 124, "mean_from_the_stack_with_no_layer": 0.012}, "r2SCAN": {"vacuum_step_hafnia_less_silica_eV": -1.294, "slab_gap_eV": 3.6, "highest_filled_state_shares": {"O": 0.94, "Si": 0.06, "Hf": 0.0, "Lu": 0.0, "Sc": 0.0}, "lowest_empty_state_shares": {"O": 0.38, "Si": 0.0, "Hf": 0.6, "Lu": 0.01, "Sc": 0.0}, "threshold_shift_V": -0.299, "largest_force_left_eV_per_angstrom": 0.113, "dopants": {"Lu": {"effective_coordination_number": 5.43, "oxygen_bond_angstrom": 2.197, "share_of_its_oxygens_on_Si": 0.44, "share_of_its_oxygens_on_Hf": 0.67}, "Sc": {"effective_coordination_number": 5.89, "oxygen_bond_angstrom": 2.119, "share_of_its_oxygens_on_Si": 0.2, "share_of_its_oxygens_on_Hf": 0.9}}, "Si_O_Si_bridges": 38, "oxygens_on_one_Si": 19, "O_O_bonds": 0}, "structure_from_the_learned_potentials": {"cell_angstrom": [10.5, 10.5, 29.0], "elements": "O O O Si O O Si O O Si Si Si O O Si Si O Si O Si O Si Si Si O O Si O Si O O O Si Si O O Si O O Si O O Si O O O O O O O O O O Si O Si Si O O Si O O O O O O O O Si O O O O O O O Hf Hf Hf Hf Hf Hf O Hf O Hf O O O O Hf O Hf O O O Hf O O Hf O O O O O O Hf Hf O O O O Hf Hf O O O O O O O O O O Hf O O O O O Hf Hf Hf Hf O Hf O Hf O O O O O Hf O Lu O O O O O Lu Lu O Lu O Lu O Lu O O Sc Sc O", "tags": "10010000100000111011110111110010001010000100001011110011000110000111010121122221211111121222112222112211111121212121211121222121221122221212122111111111111111111111", "positions_angstrom": [[4.69, 9.985, 17.96], [1.394, 6.51, 7.476], [8.62, 4.161, 5.218], [4.906, 6.058, 11.714], [8.257, 10.079, 8.758], [5.277, 7.773, 5.69], [3.845, 8.242, 6.258], [9.301, 0.424, 6.657], [5.722, 8.8, 9.677], [4.896, 7.31, 8.969], [1.675, 0.043, 8.844], [8.517, 4.153, 8.346], [9.757, 8.275, 7.39], [2.667, 0.768, 7.807], [7.107, 9.612, 9.934], [7.054, 3.919, 10.693], [5.935, 4.89, 11.308], [6.628, 7.547, 6.544], [4.355, 6.501, 10.202], [3.229, 1.163, 11.066], [4.01, 2.055, 9.932], [9.18, 5.065, 15.682], [4.367, 3.67, 6.261], [5.814, 8.004, 13.985], [7.502, 10.09, 11.33], [10.43, 3.209, 12.642], [9.211, 4.288, 12.637], [0.845, 7.715, 11.923], [2.022, 5.938, 6.093], [6.277, 7.185, 8.111], [1.923, 10.015, 13.045], [3.202, 4.806, 6.127], [3.911, 0.792, 6.796], [8.727, 9.536, 7.308], [6.427, 2.757, 9.719], [3.847, 7.892, 7.862], [0.943, 8.713, 13.18], [3.892, 2.138, 5.838], [4.679, 3.568, 7.85], [0.535, 7.675, 8.196], [0.061, 2.708, 6.387], [7.964, 3.463, 11.946], [7.195, 4.681, 5.889], [7.486, 8.92, 6.476], [1.434, 8.998, 8.44], [0.747, 5.16, 5.376], [9.279, 1.344, 14.326], [3.81, 9.864, 6.016], [5.563, 7.31, 12.513], [9.62, 5.683, 11.883], [1.639, 4.66, 14.331], [4.181, 0.606, 12.21], [7.202, 4.192, 7.427], [10.064, 4.243, 6.038], [4.655, 1.97, 14.577], [0.328, 6.443, 11.029], [5.148, 2.332, 8.779], [7.341, 6.294, 5.828], [0.371, 0.977, 8.643], [4.599, 2.824, 15.949], [2.358, 0.016, 10.284], [2.702, 7.331, 5.504], [9.688, 4.899, 7.489], [8.979, 2.593, 8.463], [5.714, 4.137, 5.411], [1.448, 5.343, 10.818], [3.912, 4.278, 15.714], [8.096, 4.767, 9.755], [9.943, 1.676, 7.511], [10.413, 7.097, 9.589], [5.21, 1.019, 7.792], [3.732, 5.454, 12.619], [9.965, 0.852, 23.782], [8.52, 2.048, 17.854], [9.976, 3.692, 16.05], [1.216, 3.245, 21.766], [2.968, 4.662, 22.247], [1.216, 2.0, 23.353], [8.221, 7.244, 23.357], [8.294, 3.062, 19.692], [6.468, 4.663, 22.246], [8.129, 8.6, 19.677], [2.989, 7.229, 19.847], [0.675, 7.871, 16.442], [1.022, 1.789, 17.847], [0.452, 1.205, 13.184], [7.338, 8.414, 14.235], [8.227, 8.494, 21.774], [8.678, 4.691, 14.13], [1.217, 5.773, 21.966], [9.968, 9.908, 22.26], [1.219, 8.494, 21.773], [1.359, 8.45, 19.69], [6.404, 9.478, 20.136], [9.971, 8.541, 23.736], [2.967, 8.543, 23.73], [8.217, 1.997, 23.352], [2.965, 3.295, 23.722], [7.785, 4.872, 16.506], [4.722, 3.177, 19.682], [9.966, 3.293, 23.727], [4.716, 0.524, 21.963], [0.782, 7.124, 18.356], [9.874, 9.365, 16.122], [2.722, 7.046, 16.608], [4.603, 4.63, 18.322], [3.001, 5.868, 18.392], [1.226, 3.195, 19.527], [4.719, 5.777, 21.958], [9.974, 1.727, 19.958], [6.464, 3.294, 23.717], [1.163, 9.71, 18.056], [2.965, 9.911, 22.256], [3.55, 0.364, 14.127], [2.972, 6.1, 23.775], [6.693, 4.459, 19.968], [8.219, 0.521, 21.967], [8.237, 9.952, 18.233], [7.836, 6.951, 18.852], [7.313, 0.493, 15.834], [2.966, 0.854, 23.778], [1.655, 4.409, 17.938], [1.215, 0.522, 21.968], [4.714, 3.25, 21.763], [6.466, 9.912, 22.255], [6.353, 1.961, 19.567], [6.468, 6.1, 23.774], [10.083, 9.649, 13.274], [8.223, 3.245, 21.765], [8.219, 5.774, 21.963], [9.973, 0.515, 18.407], [2.819, 0.504, 17.954], [4.715, 2.0, 23.347], [4.72, 7.247, 23.353], [9.968, 6.098, 23.779], [9.968, 4.66, 22.251], [3.468, 2.088, 16.875], [1.219, 7.245, 23.358], [2.867, 4.462, 20.173], [6.47, 8.542, 23.727], [2.92, 9.804, 19.996], [4.718, 8.499, 21.771], [6.464, 0.854, 23.776], [8.576, 9.905, 14.748], [10.016, 9.474, 20.074], [8.045, 2.554, 15.766], [5.18, 7.014, 15.139], [2.959, 10.003, 16.057], [1.433, 7.846, 14.468], [9.935, 4.275, 20.018], [4.839, 9.287, 14.37], [6.473, 5.686, 17.988], [1.593, 3.298, 16.025], [1.738, 1.632, 14.555], [3.196, 5.987, 14.681], [9.945, 6.445, 15.897], [1.988, 4.092, 12.33], [2.037, 2.035, 11.787], [6.535, 0.688, 17.844], [6.015, 2.701, 16.732], [3.104, 1.972, 19.479], [4.281, 8.492, 16.406], [4.602, 8.606, 19.629], [4.931, 7.289, 18.072]]}, "structure_after_r2SCAN": {"cell_angstrom": [10.5, 10.5, 29.0], "elements": "O O O Si O O Si O O Si Si Si O O Si Si O Si O Si O Si Si Si O O Si O Si O O O Si Si O O Si O O Si O O Si O O O O O O O O O O Si O Si Si O O Si O O O O O O O O Si O O O O O O O Hf Hf Hf Hf Hf Hf O Hf O Hf O O O O Hf O Hf O O O Hf O O Hf O O O O O O Hf Hf O O O O Hf Hf O O O O O O O O O O Hf O O O O O Hf Hf Hf Hf O Hf O Hf O O O O O Hf O Lu O O O O O Lu Lu O Lu O Lu O Lu O O Sc Sc O", "tags": "10010000100000111011110111110010001010000100001011110011000110000111010121122221211111121222112222112211111121212121211121222121221122221212122111111111111111111111", "positions_angstrom": [[4.811, 9.875, 17.837], [1.394, 6.51, 7.476], [8.62, 4.161, 5.218], [4.952, 5.984, 11.652], [8.257, 10.079, 8.758], [5.277, 7.773, 5.69], [3.845, 8.242, 6.258], [9.301, 0.424, 6.657], [5.71, 8.789, 9.681], [4.896, 7.31, 8.969], [1.675, 0.043, 8.844], [8.517, 4.153, 8.346], [9.757, 8.275, 7.39], [2.667, 0.768, 7.807], [7.114, 9.586, 9.939], [7.086, 3.853, 10.678], [5.945, 4.77, 11.322], [6.628, 7.547, 6.544], [4.398, 6.412, 10.152], [3.306, 1.093, 11.033], [4.016, 2.065, 9.926], [9.334, 4.968, 15.614], [4.367, 3.67, 6.261], [5.925, 7.892, 13.882], [7.544, 10.0, 11.345], [10.512, 3.11, 12.541], [9.295, 4.187, 12.573], [0.968, 7.596, 11.846], [2.022, 5.938, 6.093], [6.277, 7.185, 8.111], [2.04, 9.907, 12.942], [3.202, 4.806, 6.127], [3.911, 0.792, 6.796], [8.727, 9.536, 7.308], [6.455, 2.706, 9.695], [3.847, 7.892, 7.862], [1.057, 8.614, 13.083], [3.892, 2.138, 5.838], [4.679, 3.568, 7.85], [0.535, 7.675, 8.196], [0.061, 2.708, 6.387], [8.037, 3.383, 11.888], [7.195, 4.681, 5.889], [7.486, 8.92, 6.476], [1.434, 8.998, 8.44], [0.747, 5.16, 5.376], [9.379, 1.247, 14.215], [3.81, 9.864, 6.016], [5.65, 7.236, 12.4], [9.699, 5.591, 11.837], [1.714, 4.568, 14.241], [4.297, 0.502, 12.116], [7.202, 4.192, 7.427], [10.064, 4.243, 6.038], [4.76, 1.842, 14.472], [0.383, 6.354, 10.956], [5.148, 2.332, 8.779], [7.341, 6.294, 5.828], [0.371, 0.977, 8.643], [4.716, 2.716, 15.83], [2.39, -0.017, 10.26], [2.702, 7.331, 5.504], [9.688, 4.899, 7.489], [8.979, 2.593, 8.463], [5.714, 4.137, 5.411], [1.484, 5.246, 10.682], [4.003, 4.151, 15.572], [8.084, 4.764, 9.751], [9.943, 1.676, 7.511], [10.408, 7.064, 9.567], [5.21, 1.019, 7.792], [3.748, 5.435, 12.544], [10.084, 0.741, 23.635], [8.651, 1.926, 17.723], [10.127, 3.593, 15.969], [1.335, 3.134, 21.619], [3.087, 4.551, 22.1], [1.335, 1.888, 23.207], [8.34, 7.133, 23.21], [8.42, 2.96, 19.544], [6.587, 4.552, 22.1], [8.248, 8.496, 19.542], [3.121, 7.133, 19.723], [0.8, 7.81, 16.342], [1.152, 1.658, 17.735], [0.557, 1.099, 13.108], [7.454, 8.285, 14.121], [8.346, 8.382, 21.627], [8.787, 4.562, 14.078], [1.336, 5.662, 21.82], [10.087, 9.797, 22.113], [1.338, 8.383, 21.627], [1.476, 8.329, 19.553], [6.528, 9.385, 19.989], [10.09, 8.429, 23.589], [3.086, 8.431, 23.583], [8.336, 1.886, 23.205], [3.084, 3.184, 23.575], [7.952, 4.769, 16.457], [4.84, 3.074, 19.537], [10.085, 3.182, 23.58], [4.835, 0.413, 21.816], [0.916, 6.986, 18.24], [9.97, 9.279, 15.988], [2.845, 6.974, 16.51], [4.701, 4.526, 18.181], [3.102, 5.762, 18.279], [1.349, 3.081, 19.39], [4.838, 5.666, 21.812], [10.073, 1.608, 19.831], [6.584, 3.182, 23.571], [1.277, 9.561, 17.895], [3.084, 9.799, 22.109], [3.659, 0.243, 14.031], [3.091, 5.988, 23.628], [6.795, 4.356, 19.835], [8.338, 0.409, 21.821], [8.357, 9.83, 18.088], [7.929, 6.84, 18.76], [7.412, 0.383, 15.701], [3.086, 0.743, 23.631], [1.78, 4.286, 17.815], [1.334, 0.411, 21.822], [4.833, 3.139, 21.616], [6.586, 9.8, 22.108], [6.473, 1.868, 19.408], [6.588, 5.989, 23.627], [10.192, 9.537, 13.16], [8.342, 3.134, 21.619], [8.338, 5.662, 21.816], [10.084, 0.399, 18.274], [2.932, 0.385, 17.842], [4.834, 1.889, 23.201], [4.839, 7.135, 23.206], [10.087, 5.987, 23.632], [10.088, 4.549, 22.104], [3.611, 1.975, 16.783], [1.338, 7.134, 23.211], [2.978, 4.367, 20.036], [6.589, 8.431, 23.58], [3.029, 9.701, 19.842], [4.837, 8.388, 21.624], [6.584, 0.742, 23.629], [8.668, 9.805, 14.613], [10.139, 9.37, 19.932], [8.182, 2.459, 15.64], [5.295, 6.888, 15.024], [3.081, 9.888, 15.948], [1.549, 7.761, 14.38], [10.057, 4.167, 19.879], [4.953, 9.172, 14.266], [6.572, 5.584, 17.859], [1.73, 3.177, 15.913], [1.834, 1.492, 14.493], [3.266, 5.895, 14.611], [10.082, 6.36, 15.792], [2.044, 4.029, 12.23], [2.137, 1.954, 11.788], [6.661, 0.565, 17.71], [6.147, 2.619, 16.585], [3.223, 1.868, 19.362], [4.414, 8.382, 16.295], [4.729, 8.503, 19.492], [5.057, 7.191, 17.945]]}, "run_times": ["melt and quench of 2 cells with the learned potential PET-MAD, 64 runs (164 atoms): 2,024 to 5,140 s each on 4 vCPUs (AMD EPYC, Intel Xeon).", "r²SCAN relaxation, 128 runs (164 atoms): 130 to 1,020 s each on 16 vCPUs (AMD EPYC, Intel Xeon).", "HSE06 single point, 4 runs (164 atoms): 425 to 596 s each on 16 vCPUs (AMD EPYC)."]}